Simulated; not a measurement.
{"formula": "Ag3MnSc3S8", "space_group": "R-3m", "property": "band gap", "method": {"name": "HSE06, without phonons or spin–orbit coupling", "program": "dft", "known_error": "In our tests on 44 magnetic insulators of 3d metals, HSE06 missed the measured gap, mostly an edge of absorption, by 0.7 eV on average, and was usually too wide."}, "notes": ["Whether the gap is direct is judged in the zone of the magnetic cell, which is twice as large as the crystal's primitive cell and folds its bands.", "HSE06 can hold up moments and open a false gap in a compound that is really a metal, as many with one d electron or a mixed valence are.", "The remaining notes are on the crystal's structure and ground state.", "r²SCAN can choose the wrong magnetic order, or give one to a crystal that really has none."], "values": {"band_gap_eV": 0.74, "gap_type": "indirect", "least_direct_gap_eV": 0.94}, "structure": {"cell": {"a": 7.359, "c": 19.335}, "sites": [["Ag", "9d", 0.5, 0, 0.5], ["Mn", "3a", 0, 0, 0], ["Sc", "9e", 0.5, 0, 0], ["S", "6c", 0, 0, 0.2596], ["S", "18h", 0.1547, 0.8453, 0.071]], "relaxed_in": "r²SCAN", "starting_structure": "a calculated one from the Alexandria database"}, "ground_state": {"method": "r²SCAN", "program": "dft", "energy_above_hull_meV_per_atom": 54, "band_gap_eV": 0.36, "magnetic_order": "antiferromagnetic"}, "run_times": {"this_property": ["HSE06 single point with band energies, 2 runs (30 atoms, 16 k-points, bands at 3 k-points, spin-polarised): 60 to 65 s each on 32 vCPUs (AMD EPYC).", "PBEsol+U single point, 6 runs (30 atoms, 4 k-points, spin-polarised): 12 to 20 s each on 4 vCPUs (AMD EPYC), summing to 1.7 min.", "PBEsol+U search for the lowest filling of the orbitals (30 atoms, 4 k-points, spin-polarised, light settings): 28 s on 4 vCPUs (AMD EPYC).", "Together these used 75 vCPU-minutes."]}}